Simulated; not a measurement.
{"formula": "Sr2IrPdN", "space_group": "P4/mmm", "property": "orbital make-up of the electronic states", "method": {"name": "r²SCAN, with Löwdin's projections of the states", "program": "our DFT code", "known_error": "In our tests on 61 crystals, our DFT code and VASP agreed within 0.05 eV on a centre and 1 point on a share nine times in ten, but another choice of orbitals often changes a share by 10 to 60% of itself, and typically moves a centre by 0.1 eV, or by 0.3 for an early metal's d and 0.7 for a metal's p."}, "notes": ["Our DFT code projects the states on free atoms' orbitals, made orthogonal by Löwdin's method, and our own script averages over energy, so counts and shares are approximate.", "A shell's centre is the mean energy of the middle 80% of its filled states, over all its element's atoms, and its marks are the means around their 10% and 90% points. Its count includes its share of the bonds, so a formally empty shell has one too.", "What a shell has below the lowest energy that is counted, as in the 2s bands of N, O and F, is left out, so its count can be short.", "Energies are from the Fermi level, and states are counted down to −12 eV. A shell may have gaps between its marks, so its centre is a mean and needn't be a level. Weight in a distant band can pull a mark far out, and the centre too.", "Densities of states are of both spins, and are converged to about 5%, except beside narrow peaks and in dips. Those at the Fermi level are averaged over about 0.1 eV, so beside a steep edge they take in its tail.", "The rest of the states lies in shells that aren't named, such as most elements' outer s, or in no orbital, as between the atoms. Most metals' empty p shells aren't projected on, so their neighbours' counts and shares take in part of that weight.", "The empty d shell of Sr is projected on for the shares, and not for the counts.", "The d shell of Sr is wide enough to take in part of the neighbours' states, so its weight at the Fermi level can be too high.", "These states are calculated without spin–orbit coupling, which would split Ir 5d."], "structure": {"cell": {"a": 5.401, "c": 3.729}, "sites": [["Sr", "2e", 0, 0.5, 0.5], ["Ir", "1a", 0, 0, 0], ["Pd", "1c", 0.5, 0.5, 0], ["N", "1b", 0, 0, 0.5]], "relaxed_in": "r²SCAN", "starting_structure": "a calculated one from the Alexandria database"}, "values": {"filled_shells": {"Ir 5d": {"electrons_per_atom": 7.7, "centre_eV": -2.77, "lower_mark_eV": -6.0, "upper_mark_eV": -1.2}, "Pd 4d": {"electrons_per_atom": 9.7, "centre_eV": -1.88, "lower_mark_eV": -2.4, "upper_mark_eV": -1.3}, "N 2p": {"electrons_per_atom": 4.3, "centre_eV": -5.02, "lower_mark_eV": -7.5, "upper_mark_eV": -2.1}}, "states_at_the_fermi_level_per_eV_per_atom": 0.3, "mean_states_per_eV_per_atom_in_ranges_from_the_fermi_level": {"−1.5 to 0 eV": 0.55, "−0.3 to 0 eV": 0.35, "0 to 0.3 eV": 0.26, "0 to 1.5 eV": 0.3}, "shares_at_the_fermi_level_percent": {"Ir 5d": 30, "Sr 4d": 29, "N 2p": 13, "Pd 4d": 9, "the rest": 19}, "states_at_the_fermi_level_per_eV_per_atom_of_its_element": {"Sr 4d": 0.22, "Ir 5d": 0.45, "Pd 4d": 0.14, "N 2p": 0.2}}, "ground_state": {"method": "r²SCAN", "program": "our DFT code", "energy_above_hull_meV_per_atom": 30, "magnetic_order": "none"}, "notes_on_the_results": {"notes": ["Within 1.5 eV of the Fermi level the density of states, per eV and atom and averaged over about 0.1 eV, is highest (1.10) at the lower end of that range. Within 1.5 eV of the Fermi level it is lowest (0.26) at +0.20 eV."]}, "run_times": {"this_property": ["Our DFT code, r²SCAN single point with density of states, 2 runs (5 atoms, 490 k-points, 2,592-point k-mesh for the density of states): 26 s each on 4 vCPUs (AMD EPYC).", "Of these, the runs added for the analysis of the shells (methods run: r²SCAN) used 1.7 vCPU-minutes.", "Of these, the runs added for the analysis of the Fermi level (methods run: r²SCAN) used 1.7 vCPU-minutes.", "A calculation may also rest on runs that weren't added for it."]}}